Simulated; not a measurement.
{"series": "Cu(111) | about 10 Å of melt-quenched TaN | another conductor", "what_changes": "that conductor, and with it the match of the lattices", "about": "These values are gathered from the members' own records, and the series may have further members that aren't given here. A pair of members is compared in the methods that have both. The methods disagree on it if two put it in opposite orders, each by more than any stated margin, and it's otherwise too close to tell if one is within that margin. Signs are counted likewise. A percentage is null where the mean size is within the margin. Agreement between methods doesn't show that they're right.", "quantities": [{"quantity": "the specific resistance at 300 K, in fΩ m²", "methods_and_checks": ["Landauer transmission at zero bias between perfect leads, by plane-wave DFT, with every method on one structure. The value is 1/G − (1/G₁ + 1/G₂)/2, where G₁ and G₂ are the ballistic conductances of the two leads alone. Each quenched film is another random sample. In our first ten, a film's three samples spanned a median 19% in resistance, and 5% (but up to 42%) in rigid work. So a difference of that size between members may be chance, however well the methods agree on it. This method missed its lab check. On sharp joins of 27 pairs of elemental metals, the main method differed from the resistances measured in cold, mostly sputtered multilayers by a factor of 1.8 on average, with 16 too high, and several off by over threefold. A magnet counted by a quarter of the sum of its two spins' resistances. Without the 4 pairs that mix most in those samples the mean factor was 1.6. Where two pairs' measurements differ by over 75%, it ordered them rightly 83% of the time. Through a layer of h-BN it was many orders of magnitude under the one measurement, whose transferred sheet may not have been in clean contact. We found no usable measurement for a conducting liner, a residue or a compound's join."], "members": [{"member": "Cu(111)", "note": "The film is disordered, apart from any layering: in its most ordered slice of 16 heavy atoms, the strongest Bragg peak off the normal has 0.82 of a lattice's amplitude, against 0.69 for random places. Of its 32 N atoms, the lower lead bonds to 1 and the upper to 4. Other samples, in r²SCAN: 3.93 (0.14 J/m² higher) and 3.37 (0.22 J/m² higher).", "r²SCAN": 3.24, "PBEsol": 3.06, "LAK": 3.36}, {"member": "Mo(110)", "note": "11:14 cells of Mo:Cu, with their closest rows 4° apart and strains of up to 1.7%. The film is disordered, apart from any layering: in its most ordered slice of 16 heavy atoms, the strongest Bragg peak off the normal has 0.72 of a lattice's amplitude, against 0.69 for random places. Of its 32 N atoms, the lower lead bonds to 4 and the upper to 2. Other samples, in r²SCAN: 3.97 (0.31 J/m² higher) and 3.8 (0.42 J/m² higher).", "r²SCAN": 4.41, "PBEsol": 4.0, "LAK": 4.76}, {"member": "Ru(0001)", "note": "12:13 cells of Ru:Cu, with their closest rows 16° apart and strains of up to 1.4%. The film is disordered, apart from any layering: in its most ordered slice of 16 heavy atoms, the strongest Bragg peak off the normal has 0.80 of a lattice's amplitude, against 0.70 for random places. Of its 32 N atoms, the lower lead bonds to 1 and the upper to 2. Other samples, in r²SCAN: 5.03 (0.33 J/m² higher) and 4.58 (0.36 J/m² higher).", "r²SCAN": 4.76, "PBEsol": 4.4, "LAK": 4.98}], "agreement": {"margin": 0.02, "all methods": {"on_each_member's_sign": {"agree": 3, "disagree": 0}, "on_each_pair's_order": {"agree": 3, "disagree": 0}}, "PBEsol against r²SCAN": {"on_each_member's_sign": {"agree": 3, "disagree": 0}, "on_each_pair's_order": {"agree": 3, "disagree": 0}, "mean_difference": -0.317, "mean_absolute_difference_as_percent_of_the_mean_size": 7.7, "mean_absolute_difference_in_changes_between_members_as_percent_of_their_mean_size": 15.1}, "LAK against r²SCAN": {"on_each_member's_sign": {"agree": 3, "disagree": 0}, "on_each_pair's_order": {"agree": 3, "disagree": 0}, "mean_difference": 0.23, "mean_absolute_difference_as_percent_of_the_mean_size": 5.6, "mean_absolute_difference_in_changes_between_members_as_percent_of_their_mean_size": 15.1}}}, {"quantity": "the least rigid work of separation that was found, in J/m²", "methods_and_checks": ["Plane-wave DFT, at 0 K, with the other methods as single points. Each quenched film is another random sample. In our first ten, a film's three samples spanned a median 19% in resistance, and 5% (but up to 42%) in rigid work. So a difference of that size between members may be chance, however well the methods agree on it. The stack is parted at the weakest rigid cut that was found, which may run through the film, along one of its faces or just inside a lead. The rigid work of separation leaves each half's atoms as they were. Works of adhesion missed our lab check, on 12 similar pairs, nearly all with Cu. Clean cells at 0 K differed from the measurements, most of which were made hot, by 99% of their size on average (10 too high)."], "members": [{"member": "Cu(111)", "note": "The film is disordered, apart from any layering: in its most ordered slice of 16 heavy atoms, the strongest Bragg peak off the normal has 0.82 of a lattice's amplitude, against 0.69 for random places. Of its 32 N atoms, the lower lead bonds to 1 and the upper to 4. The cut parts the whole film cleanly from the upper lead. Other samples, in r²SCAN: 1.84 and 2.69.", "r²SCAN": 2.69, "PBEsol": 2.88, "RPBE": 2.06}, {"member": "Mo(110)", "note": "11:14 cells of Mo:Cu, with their closest rows 4° apart and strains of up to 1.7%. The film is disordered, apart from any layering: in its most ordered slice of 16 heavy atoms, the strongest Bragg peak off the normal has 0.72 of a lattice's amplitude, against 0.69 for random places. Of its 32 N atoms, the lower lead bonds to 4 and the upper to 2. The cut leaves the film whole, and tears 14 Cu from the upper lead (whose planes have 14). Other samples, in r²SCAN: 2.96 and 3.08.", "r²SCAN": 2.96, "PBEsol": 3.1, "RPBE": 2.06}, {"member": "Ru(0001)", "note": "12:13 cells of Ru:Cu, with their closest rows 16° apart and strains of up to 1.4%. The film is disordered, apart from any layering: in its most ordered slice of 16 heavy atoms, the strongest Bragg peak off the normal has 0.80 of a lattice's amplitude, against 0.70 for random places. Of its 32 N atoms, the lower lead bonds to 1 and the upper to 2. The cut parts the whole film cleanly from the upper lead. Other samples, in r²SCAN: 2.40 and 2.65.", "r²SCAN": 2.73, "PBEsol": 2.92, "RPBE": 2.07}], "agreement": {"margin": 0.05, "all methods": {"on_each_member's_sign": {"agree": 3, "disagree": 0}, "on_each_pair's_order": {"agree": 0, "disagree": 0, "too_close_to_tell": 3}}, "PBEsol against r²SCAN": {"on_each_member's_sign": {"agree": 3, "disagree": 0}, "on_each_pair's_order": {"agree": 2, "disagree": 0, "too_close_to_tell": 1}, "mean_difference": 0.173, "mean_absolute_difference_as_percent_of_the_mean_size": 6.2, "mean_absolute_difference_in_changes_between_members_as_percent_of_their_mean_size": 18.5}, "RPBE against r²SCAN": {"on_each_member's_sign": {"agree": 3, "disagree": 0}, "on_each_pair's_order": {"agree": 0, "disagree": 0, "too_close_to_tell": 3}, "mean_difference": -0.73, "mean_absolute_difference_as_percent_of_the_mean_size": 26.1, "mean_absolute_difference_in_changes_between_members_as_percent_of_their_mean_size": 100.0}}}]}